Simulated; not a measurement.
{"formula": "CdZn4O5", "space_group": "I-4m2", "property": "point defect", "of": {"defect": "Al on Zn's site", "site": ["Zn", "4e", 0, 0, 0.3914]}, "method": {"name": "HSE06 supercell at one k-point, with the atoms held where r²SCAN left them after a search in PBEsol, and corrected for its size", "program": "VASP 6.6.1, with our DFT code for the band gap and the permittivities, and pydefect 0.10.1 for the correction"}, "notes": ["Charges from +1 to −1 were calculated, in a supercell of 90 atoms whose images lie 9.8 Å apart. There, at one mean-value k-point, away from Γ, VASP relaxed eleven defect structures with PBEsol, and then, with r²SCAN, the best at each charge that the defect held. A relaxation stops, often at its first step in the second functional, once it is predicted to gain under 4 meV more in the first or 8 meV in the second, and that gain is counted. One that runs out of steps may have up to 50 meV left. The size correction (after Kumagai and Oba) uses a static permittivity of 10.1 to 10.4 by axis. Of two sites it is on the one that is lowest at a charge of +1, by 0.04 eV in PBEsol. Its other charges were started only there, and on another site its levels may differ.", "Only the nearest neighbours are listed, so longer bonds may be left out.", "A shallow level's depth isn't the hybrid's own, since the model takes its mass and permittivity from the study in r²SCAN.", "The remaining notes are on the crystal's structure and ground state.", "The gap of an oxide of Zn, Cd, In or tetravalent Sn in r²SCAN is often half the real one."], "caution": "Some of these results are doubtful; see the notes after them.", "structure": {"cell": {"a": 3.276, "c": 23.46}, "sites": [["Cd", "2a", 0, 0, 0], ["Zn", "4e", 0, 0, 0.2028], ["Zn", "4e", 0, 0, 0.3914], ["O", "2c", 0, 0.5, 0.25], ["O", "4f", 0, 0.5, 0.0615], ["O", "4f", 0, 0.5, 0.6557]], "relaxed_in": "r²SCAN", "starting_structure": "a calculated one, made by putting other elements into a structure from the Materials Project or the Crystallography Open Database and relaxing it with the learned potential PET-OMat"}, "values": {"host_band_gap_eV": 1.89, "stable_charges": [1, 0], "transition_levels": [{"charges": "+1/0", "above_valence_band_eV": 1.86, "below_conduction_band_eV": 0.02, "kind": "shallow donor"}]}, "ground_state": {"method": "r²SCAN", "program": "our DFT code", "energy_above_hull_meV_per_atom": 38, "magnetic_order": "none"}, "notes_on_the_results": {"notes": ["VASP then ran HSE06 on two of the defect's structures and on the perfect cell, with the atoms held. Those are the states that were stable in r²SCAN or might become so, and the hybrid hasn't tested any other charge. The valence-band top is the perfect cell's highest level, moved by r²SCAN's step from its k-point to the true top, and the gap of 1.9 eV is HSE06's by our DFT code.", "As the Fermi level rises through the gap, the defect's charge goes from +1 to 0. (+1/0) is shallow: no deeper state of its electron was found, and a hydrogen-like model with a calculated band mass of 0.17 free-electron masses binds it by roughly 0.021 eV. No negative state was found to be stable in the gap.", "Counting from the valence-band top, the study from r²SCAN's energies, in the same gap, has (+1/0) shallow, about 0.021 eV from the conduction-band bottom by a hydrogen-like model.", "At a charge of +1, it has 4 O at 1.79 Å, where Zn had 4 O at 1.98 Å.", "In HSE06 some of the charge is in a band at a charge of 0, so that state is left out.", "At a charge of −1 the extra electrons spread widely from each of the search's usual starting structures that settled in PBEsol, whose conduction band lies too low. So four distorted starting structures were relaxed again at a k-point where that band lies 0.96 eV higher. None gave a settled structure with those electrons localised in the gap. A DX centre isn't ruled out.", "These further numbers aren't settled. A state at a charge of 0 isn't counted, since some of the charge is in a band. If it is counted, then by HSE06's own states, at +1 and 0, (+1/0) lies 0.42 eV inside the conduction band. The energy of so spread an electron depends on the cell. At its one k-point, the perfect crystal's lowest empty level lies 0.74 eV above the conduction-band bottom, and the electron gains up to 0.12 eV by exchange with itself."], "on_the_method": {"known_error": "Twenty donors' levels were 0.13 eV from measured ones on average, but the eight deeper than 0.1 eV were 0.3 off and the worst 1.2."}}, "run_times": {"this_property": ["Our DFT code, r²SCAN single point (10 atoms, 81 k-points): 4 s on 4 vCPUs (Intel Xeon 6975P-C).", "Our DFT code, HSE06 single point (10 atoms, 144 k-points): 15 min on 16 vCPUs (AMD EPYC).", "Our DFT code, r²SCAN single point with band energies (10 atoms, 243 k-points, bands at 4 k-points): 8 s on 4 vCPUs (AMD EPYC 9R45).", "Our DFT code, r²SCAN DFPT Γ-point phonons, permittivity and Born charges with their ground state (10 atoms, 288 k-points, 1,944-point k-mesh for the density and further k-points of its own for the field's response): 9.3 min on 4 vCPUs (Intel Xeon 6975P-C).", "pydefect, finite-size charge corrections, 11 runs: 2 to 3 s each on 4 vCPUs (AMD EPYC), summing to 23 s.", "Its runs, timed or not, include those on the perfect crystal, and the semilocal search for the defect's structures."]}}